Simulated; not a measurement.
{"formula": "GaAl3Sb4", "space_group": "P-43m", "property": "refractive index and optical absorption", "method": {"name": "r²SCAN+rVV10 by independent particles, moved to HSE06's gap, without excitons, local fields, phonons or spin–orbit coupling", "program": "dft", "known_error": "In our tests on 54 crystals with direct gaps over 1.2 eV, it missed the refractive index measured below the gap by 3% on average, while Abbe numbers were about a quarter too high, and absorption near the edge was often only half the measured."}, "notes": ["The onsets share the error of HSE06's gap. In our tests on 150 semiconductors to which it gave 1 to 4 eV, HSE06 missed the measured gap by 0.3 eV on average, and was up to about 1 eV too narrow in ionic ones.", "The remaining notes are on the crystal's structure and ground state.", "Without spin–orbit coupling, a narrow gap in r²SCAN+rVV10 of a compound of Sb, Te, Hg or Tl can be too wide as well as too narrow.", "With spin–orbit coupling a gap in r²SCAN+rVV10 is usually too narrow, so it needn't be nearer the real one than the gap without."], "caution": "Some of these results are doubtful; see the notes after them.", "values": {"refractive_index_at_long_wavelengths": 3.25, "electronic_permittivity": 10.6, "refractive_index_at_589_nm": 3.89, "abbe_number": null, "onset_of_direct_absorption_at_1_per_μm_eV": 1.46, "onset_above_band_gap_eV": 0.33, "onset_of_direct_absorption_at_10_per_μm_eV": 2.52, "direct_absorption_at_589_nm_per_μm": 1.7, "efficiency_of_an_ideal_solar_cell_0.5_μm_thick_by_direct_absorption_percent": 20.5}, "structure": {"cell": {"a": 6.146}, "sites": [["Ga", "1a", 0, 0, 0], ["Al", "3c", 0, 0.5, 0.5], ["Sb", "4e", 0.2494, 0.2494, 0.2494]], "relaxed_in": "r²SCAN+rVV10", "starting_structure": "an ordered model of a disordered alloy, made by putting other elements into a structure from the Materials Project or the Crystallography Open Database and relaxing it with the learned potential PET-OMat"}, "ground_state": {"method": "r²SCAN+rVV10", "program": "dft", "energy_above_hull_meV_per_atom": 2, "magnetic_order": "none"}, "notes_on_the_results": {"notes": ["Every transition is moved up by 0.37 eV, which makes the least direct gap 1.35 eV, as in HSE06. The band gap in HSE06 is 1.12 eV, and without phonons nothing is absorbed between the two.", "The transition across r²SCAN+rVV10's least direct gap, at Γ, is allowed: its Kane energy 2|p|²/m is 3.43 eV, as a mean over polarisations. That is summed over the 3 transitions within about 0.03 eV of the lowest.", "Up to 8 eV, the mean ε₂, smoothed, has a peak of 28 at 4.1 eV.", "Light of 589 nm lies above the direct gap, so the index there is the real part of a complex one, which we haven't tested and which can change fast with the wavelength. The index rises by 0.7293 from 656 to 486 nm, for an Abbe number of 4.0, which doesn't count, since the crystal absorbs at or near those wavelengths.", "Sunlight (AM1.5G) offers 43.6 mA/cm² above the band gap of 1.12 eV, of which a film 500 nm thick on a mirror, with no reflection at its front, absorbs 27.2 by direct transitions. With only the radiative loss of a perfect absorber with that gap, a film's efficiency would be 20.5%.", "Spin–orbit coupling, which is left out, narrows the least direct gap by 0.23 eV, and may move the onsets by as much. The absorption at 589 nm could then be much stronger."]}, "run_times": {"this_property": ["HSE06 single point (8 atoms, 54 k-points): 10 s on 16 vCPUs (AMD EPYC).", "r²SCAN+rVV10 single point with independent-particle optics, 2 runs (8 atoms, 128 k-points): 14 s (1 k-point for the optics, 14 empty bands) and 73 s (42 empty bands) on 4 vCPUs (AMD EPYC).", "Together these used 8.5 vCPU-minutes."]}}